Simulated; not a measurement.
{"material": "amorphous P₂Zn₂O₇ on 4H-SiC", "family": "amorphous insulators on GaN and silicon carbide", "design": {"channel": "4H-SiC", "host": "P", "guest": "Zn", "share": 0.5, "nitrogen": 0}, "what": "one cell of amorphous P₂Zn₂O₇", "formula": "Zn22O77P22", "method": "Quenched from the melt with the learned potential PET-MAD, which also gave the vibrations, and relaxed with its cell in r²SCAN (our DFT code). The gap with vibrations is from one snapshot, so its difference from the gap at rest is noisy. A gap is at Γ. It passes over one filled level for every 20 anions, and up to as many empty ones that are spread over fewer than ten atoms. The optical permittivity is from r²SCAN in VASP.", "check_against_measurements": {"summary": "Barriers for holes were compared with 18 photoemission values from three groups, mostly of simple oxides on GaN. A change of insulator within one group's values was 0.63 eV off, against 1.03 eV for predicting no change, but among the metal oxides alone it was hardly better than predicting no change. Barriers for electrons failed the same check (1.6 eV off, no better than no change), and oxynitrides, the interface's own dipole and the other properties are unchecked.", "properties": {"barrier for holes": {"bar": "missed, with an error in a change of 0.63 eV, where 0.5 was allowed and predicting no change gives 1.03", "least_change_taken_as_resolved": "0.65 eV"}}, "failed": {"barrier for electrons": "an error in a change of 1.63 eV, against a bar of 0.50 and 1.60 for predicting no change"}}, "known_limit": "Against 12 measured cases on GaN and SiC, ten of this method's conduction edges were within about 0.8 eV, as often high as low. MgO's was about 3 eV too low, and that of an oxide of Al and Ti 1.5 eV too high. So a change in the barrier for electrons between insulators was no better than predicting none.", "caveats": ["By our own rule, a cell is partly crystallised if its cations' strongest Bragg peak is over half a perfect crystal's. Glassy ones have 0.15 to 0.4 of it, and some lie between.", "The hybrid's gaps of these glasses can miss those of real films by about 2 eV either way. Silica's is 9.9 eV against a measured 8.9 (Afanas'ev and Stesmans, 2000), and MgO's barriers on GaN are 2.3 eV for holes and 0.1 for electrons, against a measured 1.2 and 2.8 (Supardan and colleagues, 2019)."], "quench_ps": 15.3, "partly_crystallised": false, "density_g_cm3": 3.075, "optical_permittivity_zz": 2.359, "gap_ev": {"r2scan": 4.091, "hse06": 5.407, "dielectric_dependent_pbe0": 8.015, "dielectric_dependent_pbe0_with_vibrations": 7.703}, "cations": {"P": {"anions_around": 4.0, "median_bond_angstrom": 1.539}, "Zn": {"anions_around": 3.909, "median_bond_angstrom": 1.95}}, "largest_force_left_ev_angstrom": 0.033, "structure_from_learned_potential": {"lattice_angstrom": [[12.248, 0.0, 0.0], [0.0, 12.248, 0.0], [0.0, 0.0, 12.248]], "sites_fractional": [["O", 0.75, 0.3263, 0.5221], ["P", 0.1377, 0.0688, 0.2698], ["Zn", 0.7327, 0.6929, 0.6692], ["P", 0.8458, 0.7201, 0.0629], ["Zn", 0.3167, 0.6403, 0.1193], ["O", 0.1583, 0.6797, 0.1742], ["O", 0.3553, 0.2608, 0.1672], ["O", 0.0289, 0.0447, 0.3215], ["O", 0.3456, 0.979, 0.6785], ["Zn", 0.9132, 0.1128, 0.3925], ["O", 0.9236, 0.2604, 0.4265], ["Zn", 0.0118, 0.4967, 0.4836], ["O", 0.1259, 0.1642, 0.5932], ["O", 0.0835, 0.8071, 0.4248], ["Zn", 0.6249, 0.8138, 0.1587], ["P", 0.7015, 0.9474, 0.7605], ["O", 0.0693, 0.5526, 0.0401], ["P", 0.1501, 0.137, 0.7101], ["O", 0.0452, 0.165, 0.7806], ["Zn", 0.3661, 0.2014, 0.3052], ["O", 0.5036, 0.8111, 0.2714], ["O", 0.1507, 0.0093, 0.7277], ["O", 0.7519, 0.862, 0.6833], ["O", 0.3254, 0.4947, 0.0534], ["O", 0.131, 0.3895, 0.4434], ["O", 0.6522, 0.2731, 0.8706], ["Zn", 0.7933, 0.2605, 0.1958], ["O", 0.6482, 0.6929, 0.5387], ["Zn", 0.1771, 0.2388, 0.4674], ["O", 0.8789, 0.4597, 0.425], ["O", 0.7305, 0.8985, 0.8818], ["O", 0.4083, 0.6268, 0.2416], ["Zn", 0.7064, 0.0795, 0.0736], ["O", 0.7541, 0.3332, 0.3244], ["O", 0.1417, 0.5835, 0.4093], ["O", 0.5335, 0.7507, 0.0393], ["O", 0.9423, 0.2244, 0.1623], ["O", 0.2497, 0.1853, 0.7609], ["P", 0.6627, 0.3284, 0.9831], ["Zn", 0.3304, 0.3154, 0.762], ["O", 0.0686, 0.6339, 0.7973], ["O", 0.7945, 0.0184, 0.4081], ["Zn", 0.3612, 0.9323, 0.2778], ["P", 0.5251, 0.7094, 0.5397], ["Zn", 0.766, 0.1827, 0.826], ["O", 0.5413, 0.1996, 0.3692], ["P", 0.0863, 0.8282, 0.544], ["P", 0.3482, 0.485, 0.9286], ["Zn", 0.4381, 0.2508, 0.0408], ["O", 0.1163, 0.118, 0.1475], ["O", 0.4823, 0.6647, 0.4214], ["O", 0.4783, 0.1111, 0.9834], ["O", 0.3339, 0.7369, 0.9936], ["P", 0.8301, 0.3453, 0.4277], ["O", 0.0808, 0.353, 0.8574], ["O", 0.581, 0.9587, 0.7564], ["Zn", 0.7316, 0.5579, 0.9053], ["P", 0.4316, 0.7207, 0.3178], ["O", 0.8328, 0.0432, 0.9822], ["O", 0.8489, 0.6556, 0.9587], ["O", 0.7334, 0.8974, 0.2468], ["O", 0.6695, 0.6115, 0.7811], ["P", 0.0507, 0.2219, 0.1069], ["P", 0.2084, 0.4779, 0.3949], ["O", 0.2519, 0.5444, 0.869], ["P", 0.7234, 0.0023, 0.3078], ["P", 0.8449, 0.9293, 0.9363], ["O", 0.9038, 0.7015, 0.6897], ["O", 0.1975, 0.1621, 0.3308], ["O", 0.8559, 0.8495, 0.0355], ["O", 0.4666, 0.6397, 0.6236], ["O", 0.4303, 0.9151, 0.9629], ["O", 0.7678, 0.0522, 0.7476], ["Zn", 0.0946, 0.5041, 0.8939], ["O", 0.2458, 0.4592, 0.2814], ["Zn", 0.4925, 0.9531, 0.6272], ["P", 0.4478, 0.7847, 0.9581], ["O", 0.4554, 0.5306, 0.891], ["O", 0.8918, 0.2694, 0.8569], ["O", 0.3097, 0.486, 0.4755], ["O", 0.7209, 0.2398, 0.0584], ["O", 0.5397, 0.0756, 0.5359], ["P", 0.5223, 0.0844, 0.4151], ["O", 0.0916, 0.7167, 0.6111], ["P", 0.0136, 0.6411, 0.6867], ["P", 0.0114, 0.2532, 0.8703], ["O", 0.3223, 0.782, 0.3449], ["P", 0.2415, 0.9201, 0.6937], ["O", 0.0081, 0.5308, 0.6333], ["P", 0.4762, 0.0042, 0.0454], ["O", 0.1025, 0.7506, 0.9888], ["O", 0.3357, 0.2826, 0.4558], ["O", 0.341, 0.3589, 0.9078], ["O", 0.2285, 0.8283, 0.7711], ["Zn", 0.2141, 0.7153, 0.8787], ["O", 0.2005, 0.8824, 0.5745], ["O", 0.4987, 0.4108, 0.472], ["Zn", 0.5134, 0.6234, 0.7737], ["O", 0.0376, 0.1891, 0.9797], ["O", 0.3768, 0.3782, 0.6344], ["O", 0.5994, 0.0036, 0.3503], ["O", 0.7396, 0.1017, 0.2302], ["Zn", 0.6177, 0.3182, 0.4396], ["O", 0.7497, 0.7064, 0.1349], ["O", 0.9357, 0.9132, 0.8556], ["O", 0.4059, 0.0539, 0.3768], ["P", 0.3863, 0.3844, 0.5114], ["O", 0.5954, 0.9693, 0.0729], ["O", 0.1151, 0.3248, 0.1105], ["P", 0.0752, 0.6704, 0.0777], ["O", 0.4897, 0.8281, 0.5376], ["O", 0.4062, 0.0058, 0.146], ["O", 0.4658, 0.7616, 0.8394], ["Zn", 0.1729, 0.7241, 0.3279], ["O", 0.2054, 0.9684, 0.2555], ["Zn", 0.9107, 0.8666, 0.7089], ["Zn", 0.2586, 0.3775, 0.1481], ["O", 0.9964, 0.9003, 0.5857], ["O", 0.9577, 0.7025, 0.1291], ["O", 0.7377, 0.4283, 0.9846], ["O", 0.5519, 0.3544, 0.0308]]}, "structure_after_r2scan": {"lattice_angstrom": [[12.394, 0.192, -0.043], [0.192, 12.044, 0.59], [-0.043, 0.59, 12.156]], "sites_fractional": [["O", 0.7414, 0.2856, 0.5501], ["P", 0.1289, 0.0779, 0.2783], ["Zn", 0.7241, 0.7134, 0.6623], ["P", 0.8562, 0.7284, 0.0545], ["Zn", 0.3246, 0.6427, 0.1216], ["O", 0.1674, 0.6905, 0.1642], ["O", 0.3531, 0.2576, 0.1718], ["O", 0.0209, 0.052, 0.3268], ["O", 0.3354, 0.9919, 0.6487], ["Zn", 0.9199, 0.057, 0.4438], ["O", 0.9211, 0.2055, 0.4839], ["Zn", 0.996, 0.4653, 0.4936], ["O", 0.1289, 0.1844, 0.6226], ["O", 0.0825, 0.817, 0.415], ["Zn", 0.6362, 0.8019, 0.1632], ["P", 0.6865, 0.9706, 0.7418], ["O", 0.08, 0.5596, 0.0418], ["P", 0.1573, 0.1317, 0.7357], ["O", 0.0595, 0.1511, 0.8154], ["Zn", 0.361, 0.2101, 0.3196], ["O", 0.5157, 0.7934, 0.2697], ["O", 0.1542, 0.9996, 0.7362], ["O", 0.7377, 0.8884, 0.6659], ["O", 0.3275, 0.5, 0.0569], ["O", 0.1289, 0.3916, 0.4558], ["O", 0.6655, 0.2861, 0.8807], ["Zn", 0.8071, 0.2357, 0.2149], ["O", 0.6348, 0.7095, 0.5359], ["Zn", 0.1691, 0.2309, 0.4765], ["O", 0.8734, 0.4091, 0.4408], ["O", 0.7221, 0.9133, 0.8657], ["O", 0.4092, 0.6162, 0.2502], ["Zn", 0.7151, 0.0782, 0.0707], ["O", 0.762, 0.2721, 0.3541], ["O", 0.1498, 0.5908, 0.402], ["O", 0.5511, 0.7499, 0.0369], ["O", 0.9536, 0.2711, 0.1791], ["O", 0.2589, 0.1629, 0.79], ["P", 0.6736, 0.3328, 0.9933], ["Zn", 0.322, 0.3036, 0.7862], ["O", 0.039, 0.6185, 0.7885], ["O", 0.7895, 0.9853, 0.4196], ["Zn", 0.3552, 0.9409, 0.2754], ["P", 0.5122, 0.7076, 0.5421], ["Zn", 0.7674, 0.199, 0.8121], ["O", 0.5393, 0.2031, 0.3572], ["P", 0.0776, 0.8438, 0.5309], ["P", 0.3473, 0.4903, 0.932], ["Zn", 0.448, 0.2577, 0.0546], ["O", 0.1078, 0.1348, 0.1527], ["O", 0.471, 0.6555, 0.4323], ["O", 0.485, 0.1241, 0.9846], ["O", 0.3514, 0.7494, 0.9935], ["P", 0.828, 0.2925, 0.4594], ["O", 0.0846, 0.3545, 0.8478], ["O", 0.5668, 0.976, 0.7416], ["Zn", 0.7464, 0.5695, 0.9116], ["P", 0.4339, 0.7125, 0.316], ["O", 0.8224, 0.0596, 0.9518], ["O", 0.8596, 0.6694, 0.9517], ["O", 0.737, 0.8671, 0.2651], ["O", 0.6771, 0.6254, 0.7854], ["P", 0.0456, 0.2463, 0.1064], ["P", 0.2045, 0.4782, 0.3931], ["O", 0.2503, 0.5548, 0.8688], ["P", 0.7352, 0.9778, 0.3095], ["P", 0.8357, 0.9439, 0.9134], ["O", 0.8884, 0.7216, 0.674], ["O", 0.1872, 0.1665, 0.3394], ["O", 0.8514, 0.8625, 0.0211], ["O", 0.4695, 0.629, 0.6347], ["O", 0.4533, 0.9267, 0.9513], ["O", 0.7448, 0.0796, 0.7254], ["Zn", 0.097, 0.5035, 0.899], ["O", 0.2281, 0.4496, 0.2795], ["Zn", 0.4835, 0.947, 0.6156], ["P", 0.4653, 0.7932, 0.9547], ["O", 0.4526, 0.5344, 0.8935], ["O", 0.8991, 0.2798, 0.8151], ["O", 0.3138, 0.4732, 0.4631], ["O", 0.7301, 0.2376, 0.0746], ["O", 0.5598, 0.0572, 0.5171], ["P", 0.5325, 0.0783, 0.3964], ["O", 0.0786, 0.7376, 0.6166], ["P", 0.9934, 0.6498, 0.6757], ["P", 0.0087, 0.2596, 0.8645], ["O", 0.3264, 0.7833, 0.3285], ["P", 0.2411, 0.923, 0.6774], ["O", 0.9835, 0.5555, 0.6062], ["P", 0.4859, 0.0068, 0.0419], ["O", 0.1141, 0.7585, 0.968], ["O", 0.3298, 0.2649, 0.4673], ["O", 0.3398, 0.3627, 0.9209], ["O", 0.25, 0.8142, 0.7448], ["Zn", 0.2384, 0.7237, 0.8798], ["O", 0.1842, 0.9037, 0.5616], ["O", 0.4939, 0.3774, 0.505], ["Zn", 0.5238, 0.6289, 0.7824], ["O", 0.9993, 0.2136, 0.9907], ["O", 0.3407, 0.3607, 0.642], ["O", 0.6079, 0.0093, 0.3232], ["O", 0.7764, 0.069, 0.2222], ["Zn", 0.612, 0.2839, 0.4661], ["O", 0.7674, 0.7033, 0.1326], ["O", 0.9231, 0.9286, 0.8308], ["O", 0.4161, 0.0481, 0.3676], ["P", 0.3757, 0.3644, 0.5234], ["O", 0.6038, 0.9709, 0.0783], ["O", 0.123, 0.3368, 0.0792], ["P", 0.0867, 0.6795, 0.0672], ["O", 0.4599, 0.8241, 0.5344], ["O", 0.4071, 0.9904, 0.1341], ["O", 0.479, 0.7724, 0.8361], ["Zn", 0.1755, 0.7353, 0.3198], ["O", 0.2006, 0.9778, 0.2648], ["Zn", 0.8949, 0.8847, 0.6865], ["Zn", 0.2539, 0.378, 0.148], ["O", 0.9836, 0.923, 0.557], ["O", 0.9714, 0.7167, 0.1155], ["O", 0.7473, 0.4322, 0.9943], ["O", 0.5626, 0.358, 0.0379]]}, "run_times": ["r²SCAN and HSE06 on the channel's crystal in our DFT code (8 atoms): 8 s on 16 vCPUs (Intel Xeon).", "melt, quench and vibrations of the glass with PET-MAD, 6 runs (121 atoms): 2,062 to 3,114 s each on 4 vCPUs (AMD EPYC).", "r²SCAN relaxation of the glass in our DFT code, 6 runs (121 atoms): 176 to 872 s each on 16 vCPUs (AMD EPYC, Intel Xeon).", "levels of the glass in our DFT code, once with HSE06 and twice with dielectric-dependent PBE0, 6 runs (121 atoms): 403 to 931 s each on 16 vCPUs (AMD EPYC, Intel Xeon).", "melt and quench of the insulator on the channel with PET-MAD, 10 runs (290 atoms): 1,083 to 2,043 s each on 16 vCPUs (AMD EPYC, Intel Xeon).", "r²SCAN relaxation of the stack in our DFT code, 10 runs (386 atoms): 323 to 937 s each on 16 vCPUs (Intel Xeon)."]}